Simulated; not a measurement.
{"formula": "CaV3O7", "space_group": "Pnma", "property": "effective masses", "method": {"name": "r²SCAN+U without spin–orbit coupling or phonons, as the bare bands' conductivity masses, averaged over each edge's carriers at 300 K", "program": "The DFT code and BoltzTraP2 26.3.1"}, "notes": ["A carrier's mass is the harmonic mean over directions.", "The distance to the next band is the least at one k-point, among the states within 0.1 eV of the edge.", "The moments are held in their order, which a real crystal may have lost at 300 K. Another order, even of nearly the same energy, can halve or double a heavy mass.", "Values are capped at 50 mₑ. A heavier mass is only rough, and the interpolation's noise can make it far too light.", "These masses can depend strongly on the U, and with the same U two codes differed by a quarter in one of our tests. Real carriers in such a crystal may hop as small polarons, which are left out.", "Coordinates of k are in the reciprocal axes of the conventional cell.", "The remaining notes are on the crystal's structure and ground state.", "r²SCAN+U can choose the wrong magnetic order, or give one to a crystal that really has none.", "A U can give moments to a compound with one d electron that really has none, as it does the metal SrVO₃, and VO₂, whose ions really pair."], "caution": "Some of these results are doubtful; see the notes after them.", "values": {"electron_mass_mₑ": 13, "electron_masses_by_direction_mₑ": {"along c": 6.2, "along b": 17, "along a": "over 50"}, "electron_density_of_states_mass_mₑ": 16, "effective_density_of_conduction_states_at_300_K_per_cm3": 1.6e+21, "conduction_bottom_at": "zone-boundary point k = (0.5, 0.5, 0.5)", "distance_to_the_next_conduction_band_of_its_spin_eV": 0.0, "hole_mass_mₑ": 11, "hole_masses_by_direction_mₑ": {"along c": 4.3, "along b": 23, "along a": "over 50"}, "hole_density_of_states_mass_mₑ": 11, "effective_density_of_valence_states_at_300_K_per_cm3": 9.6e+20, "valence_top_at": "zone-boundary point k = (0.5, 0, 0.5)", "distance_to_the_next_valence_band_of_its_spin_eV": 0.0}, "structure": {"cell": {"a": 10.5, "b": 10.348, "c": 5.275}, "sites": [["Ca", "4c", 0.0819, 0.25, 0.1941], ["V", "4c", 0.2897, 0.25, 0.7034], ["V", "8d", 0.1863, 0.5213, 0.7123], ["O", "4c", 0.4439, 0.25, 0.6878], ["O", "8d", 0.0397, 0.5677, 0.7307], ["O", "8d", 0.2202, 0.1198, 0.4707], ["O", "8d", 0.2263, 0.1201, 0.9463]], "relaxed_in": "r²SCAN+U (U = 1 eV on V)", "starting_structure": "a measured one from the Crystallography Open Database"}, "ground_state": {"method": "r²SCAN+U", "program": "dft", "energy_above_hull_meV_per_atom": 0, "magnetic_order": "antiferromagnetic", "kind_of_order_is_decided_in_this_method": false}, "notes_on_the_results": {"notes": ["Electrons, whose edge lies at the zone-boundary point k = (0.5, 0.5, 0.5): 6.19 mₑ along c, 16.8 along b and 190 along a, with a harmonic mean of 13.3. Their density-of-states mass, with all bands and valleys, is 16.2 mₑ. Two bands of one spin meet at the edge.", "Holes, whose edge lies at the zone-boundary point k = (0.5, 0, 0.5): 4.28 mₑ along c, 23.4 along b and 1500 along a, with a harmonic mean of 10.8. Their density-of-states mass, with all bands and valleys, is 11.4 mₑ. At the edge's own wavevector, the next band of its spin lies 0.01 eV lower. Among the states within 0.1 eV of the edge, that vertical distance falls to zero.", "HSE06 puts the conduction bottom at Γ, so the electrons' masses may differ from these.", "The gap of these bands, 2.32 eV, is well under HSE06's, 3.89, but HSE06 can overstate the gaps of such compounds, so either may be the nearer.", "The remaining notes are on the crystal's structure and ground state.", "The magnetic order is undecided, since the lowest states are too close to rank with confidence."], "on_the_method": {"known_error": "We have no test on magnets or on bands as narrow as its electrons' and holes', whose masses depend strongly on the functional and the U, and whose real carriers often hop as small polarons."}}, "run_times": {"this_property": ["r²SCAN+U single point with band energies, 8 runs (44 atoms, 72 k-points, spin-polarised): from 49 s (bands at 1 k-point) to 3.5 min (bands at 160 k-points) on 16 vCPUs (AMD EPYC), summing to 19 min.", "BoltzTraP2, band interpolation and Boltzmann transport (44 atoms, 40 bands, 290 irreducible k-points): 8 s on 4 vCPUs (AMD EPYC).", "Together these used 5.2 vCPU-hours."]}}